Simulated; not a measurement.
{"material": "amorphous Ge₂₆S₃₇Se₃₇", "family": "chalcogenide glasses", "design": {"Ge": 26, "As": 0, "Sb": 0, "Si": 0, "Ga": 0, "chalcogens": {"Se": 50, "S": 50}}, "nominal_atomic_percent": {"Ge": 26, "S": 37.0, "Se": 37.0}, "method": "A learned potential (a NEP fitted to r²SCAN-D3) cooled 16 melts of about 400 atoms from 1400 K at 0.5 K/ps in LAMMPS. The melts were cooled under 0.1 GPa, which was then released. The densities and neighbours are the potential's, at 300 K, over the 16 that stayed amorphous. The mean coordination counts an atom's neighbours, which lie within 1.18 times the sum of the covalent radii. The neighbours are counted in the same way. The rest are means over small cells, which the potential quenched faster. r²SCAN-D3 in the DFT code relaxed the atoms without spin, in a cell whose volume the potential had set, and HSE06 was run on the result. A gap lies between a cell's highest filled and lowest empty levels at Γ. The gap without tail states leaves about four orbitals per hundred atoms out of each band. The formation energy is from the elements' crystals, with no correction. The quench is many orders of magnitude faster than any real melt's, and the glass has no hydrogen or pores, so a deposited film may be denser or lighter. This composition may crystallise or unmix when it is really melted. In tests r²SCAN-D3 lowered the potential's resting cells by 20 to 75 meV/atom, so the potential's structures are approximate.", "check_against_measurements": {"summary": "This method's density was compared with 44 bulk chalcogenide glasses. It was 5% low on average and 12% low at worst, and a change between any two was off by 4.4% (root mean square). Between like glasses of one series it did no better than keeping the volume of an atom constant. The error follows the composition, for a reason that is unchecked. Ge–As–Se glasses with at most 25% Ge and at least 60% Se were 6 to 10% too light and GeS₂ 12%, while selenides with 33 to 40% Ge were within 2%, glasses with Ga within about 3%, and tellurides 0 to 5% too light. The number density is the same quantity over the known mean mass, so it has the same errors. No deposited film was compared, and nor was any gap, formation energy or coordination number.", "properties": {"density": {"bar": "met", "least_change_taken_as_resolved": "13%"}, "number density": {"bar": "met", "least_change_taken_as_resolved": "13%"}}}, "density_g_per_cm3": {"mean": 3.113, "standard_error": 0.015}, "atoms_per_nm3": {"mean": 31.266, "standard_error": 0.154}, "mean_coordination": {"mean": 2.527, "standard_error": 0.002}, "formation_energy_ev_per_atom": {"mean": -0.173, "standard_error": 0.004}, "r2scan_gap_ev": {"mean": 1.22, "standard_error": 0.128}, "r2scan_gap_without_tail_states_ev": {"mean": 2.027, "standard_error": 0.055}, "hse06_gap_ev": {"mean": 1.831, "standard_error": 0.151}, "hse06_gap_without_tail_states_ev": {"mean": 2.694, "standard_error": 0.063}, "each_glass_density_g_per_cm3": [3.207, 3.076, 3.064, 3.113, 2.982, 3.029, 3.111, 3.173, 3.092, 3.152, 3.084, 3.19, 3.191, 3.146, 3.099, 3.103], "neighbours": {"Ge": {"Ge": {"number": 0.02, "distance_angstrom": 2.796}, "S": {"number": 2.197, "distance_angstrom": 2.244}, "Se": {"number": 1.803, "distance_angstrom": 2.382}}, "S": {"Ge": {"number": 1.544, "distance_angstrom": 2.244}, "S": {"number": 0.163, "distance_angstrom": 2.049}, "Se": {"number": 0.292, "distance_angstrom": 2.223}}, "Se": {"Ge": {"number": 1.267, "distance_angstrom": 2.382}, "S": {"number": 0.292, "distance_angstrom": 2.223}, "Se": {"number": 0.446, "distance_angstrom": 2.373}}}, "small_cells": {"asked": 6, "relaxed": 6, "with_hse06": 6, "whose_relaxation_ended_early": 0, "with_crystalline_order": 0}, "run_times": ["a learned potential's quench at 0.5 K/ps in LAMMPS, 4 melts to a run, 4 runs (400 atoms): 4,132 to 4,246 s each on 4 vCPUs (Intel Xeon).", "a learned potential's quench of 6 small cells in LAMMPS (81 atoms): 238 s on 4 vCPUs (AMD EPYC).", "r²SCAN-D3 relaxation, 6 runs (81 atoms): 104 to 947 s each on 16 vCPUs (AMD EPYC, Intel Xeon).", "r²SCAN-D3 single point, 6 runs (81 atoms): 8 to 13 s each on 16 vCPUs (AMD EPYC, Intel Xeon).", "HSE06 single point, 6 runs (81 atoms): 24 to 53 s each on 16 vCPUs (AMD EPYC, Intel Xeon)."]}